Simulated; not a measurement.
{"formula": "Ca2ZnWN4", "space_group": "Pmn2_1", "property": "spin–orbit splittings at the band edges", "method": {"name": "r²SCAN with spin–orbit coupling", "program": "dft", "known_error": "In our tests on 11 semiconductors with no atom heavier than tellurium, r²SCAN's split-off energies were typically 5% under the measured ones (in Carrier and Wei, arXiv:cond-mat/0403409), while its gaps are usually too narrow, and its spin splittings have had only one test against measurement (Sakano et al., arXiv:1205.3005)."}, "notes": ["The bands, and so the gap, were made self-consistent with spin–orbit coupling, with no atom moved.", "Coordinates of k are in the reciprocal axes of the conventional cell.", "The remaining notes are on the crystal's structure and ground state.", "The gap in r²SCAN is typically 20 to 30% too narrow, by our tests."], "caution": "The crystal's structure or ground state is in some doubt; see the notes after the results.", "structure": {"cell": {"a": 6.98, "b": 6.327, "c": 5.475}, "sites": [["Ca", "4b", 0.2477, 0.1827, 0], ["Zn", "2a", 0, 0.3376, 0.4849], ["W", "2a", 0, 0.6608, 0.9805], ["N", "2a", 0, 0.3963, 0.1231], ["N", "2a", 0, 0.6231, 0.6468], ["N", "4b", 0.2292, 0.8104, 0.0544]], "relaxed_in": "r²SCAN", "starting_structure": "a calculated one from the Alexandria database"}, "values": {"r²SCAN_gap_without_the_coupling_eV": 2.65, "r²SCAN_gap_with_the_coupling_eV": 2.64, "valence_top_at": "zone-boundary point k = (0.5, 0.5, 0)", "conduction_bottom_at": "near k = (0, 0.13, 0)", "valence_spin_splitting_meV": 0, "valence_spin_splitting_coefficient_α_eV_Å": 0.06, "conduction_spin_splitting_meV": 17}, "ground_state": {"method": "r²SCAN", "program": "dft", "energy_above_hull_meV_per_atom": 58, "magnetic_order": "none"}, "notes_on_the_results": {"notes": ["Without the coupling, neither edge is a threefold level that lies clear of the other bands, so no split-off energy is given.", "Spins at the valence edge: the band's two branches lie within 1 meV of each other. Near the zone-boundary point k = (0.5, 0.5, 0) they part by 2αk, with a linear coefficient α of 0.06 eV Å across [0 1 0] and next to nothing along it. The spins keep mostly to one axis, along [0 1 0]. Their component along it makes up 100% of their squared length, with each direction of k weighted by its splitting squared. But the spin–orbit field that splits the branches keeps less to one axis than the spins do, since they follow it more fully along some axes than along others. The field's share, which is the largest α² over the sum of α² along α's three principal axes, is 58%, and counts as the overall share. Rashba's pattern makes up 50% of the spins' squared length, with the same weights.", "Spins at the conduction edge: the band's two branches lie 17 meV apart. The edge lies 0.124 Å⁻¹ from Γ, where time reversal makes them meet, and 13 meV lower than the band there. The mean of the two branches is lower at the edge too, and without the coupling the edge already lies 0.12 Å⁻¹ from Γ. So it has been moved by something besides the splitting, and no linear coefficient describes it. Close to Γ the band's branches part by 2αk, with α of 0.08 eV Å along [0 1 0], under 0.05 along [1 0 0], and next to nothing at right angles to both, which doesn't count as the edge's.", "The remaining notes are on the crystal's structure and ground state.", "The crystal lies 58 meV per atom above another structure of this formula, one from our own calculations in space group P2_1/m."]}, "run_times": {"this_property": ["r²SCAN+SOC single point with band energies (16 atoms, 48 k-points, with a search for the band edges over many further k-points): 63 s on 16 vCPUs (AMD EPYC)."]}}